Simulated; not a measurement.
{"formula": "Sr3Cu2Sb4", "space_group": "C2/m", "property": "plasma frequency and Fermi velocity", "method": {"name": "r²SCAN+rVV10", "program": "The DFT code and BoltzTraP2 26.3.1", "known_error": "In our tests on 28 metals, its plasma frequencies missed the measured ones by 13% in the median and were mostly too high, most of all in the magnets Fe and FeSn, at 1.7 and 2.6 times the measured."}, "caution": "Some of these results are doubtful; see the notes after them.", "values": {"plasma_frequency_eV": null, "rms_fermi_velocity_1e5_m_per_s": null, "resistivity_times_mean_free_path_1e-16_ohm_m2": null}, "structure": {"cell": {"a": 12.377, "b": 4.563, "c": 9.35, "beta": 104.44}, "sites": [["Sr", "2a", 0, 0, 0], ["Sr", "4i", 0.3534, 0, 0.3365], ["Cu", "4i", 0.3763, 0, 0.7144], ["Sb", "4i", 0.0794, 0, 0.3699], ["Sb", "4i", 0.2876, 0, 0.9288]], "relaxed_in": "r²SCAN+rVV10", "starting_structure": "a calculated one from the Alexandria database"}, "ground_state": {"method": "r²SCAN+rVV10", "program": "dft", "energy_above_hull_meV_per_atom": 85, "magnetic_order": "none"}, "notes_on_the_results": {"notes": ["The sums over the Fermi surface are at 300 K, without spin–orbit coupling. The plasma frequency is Drude's, unscreened. All electrons are taken to have one mean free path λ, which isn't calculated. Correlations that make electrons heavier are left out. The figures below failed a check, so they are only a guide, and aren't given as values.", "The plasma frequency is 0.76 eV along b, 0.60 at 15° from [10−1] and 0.16 at 2° from [101], with a root mean square of 0.57. The root-mean-square velocity is 4.57 × 10⁵ m/s. On their own k-mesh, these sums have 0.017 states per eV and atom at the Fermi level.", "The resistivity times λ is 491 × 10⁻¹⁶ Ω m² along b, 625 at 14° from [10−1] and 5700 at 2° from [101], with a harmonic mean of 787. A product of over 999 isn't given as a value, since it is only rough, and the k-mesh's noise can make it far too low.", "With under 0.02 states per eV and atom at the Fermi level the sums are unsure, since the k-meshes may miss or misjudge such small pockets of carriers.", "These figures aren't settled: between the two densest k-meshes that were used, the lowest, the middle and the highest plasma frequency differ by 0.01, 0.04 and 0.09 eV, and their root mean square by 10%.", "A plasma frequency under 0.2 eV may be mostly the k-mesh's noise.", "These figures fail our check of the slopes at some points, where the interpolated ones are about 10% too shallow.", "The remaining notes are on the crystal's structure and ground state.", "The ground state's bands, in r²SCAN+rVV10, touch or overlap only slightly, and that functional can close a real gap."]}, "run_times": {"this_property": ["r²SCAN+rVV10 single point with band energies, 20 runs (9 atoms, 108 k-points): from 6 s (bands at 86 k-points) to 90 s (bands at 1,647 k-points) on 16 vCPUs, summing to 11 min.", "BoltzTraP2, band interpolation and Boltzmann transport, 4 runs (9 atoms, 4 bands): from 3 s (86 irreducible k-points) to 13 s (1,691 irreducible k-points) on 4 vCPUs (AMD EPYC), summing to 23 s.", "BoltzTraP2, band interpolation and Boltzmann transport, 2 runs (9 atoms, 4 bands): 54 s (4,942 irreducible k-points) and 9.9 min (13,002 irreducible k-points) on 32 vCPUs (Intel Xeon).", "Together these used 8.8 vCPU-hours."]}}